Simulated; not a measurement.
{"formula": "MgAg6In", "space_group": "P4/mmm", "property": "orbital make-up of the electronic states", "method": {"name": "r²SCAN, with Löwdin's projections of the states", "program": "our DFT code", "known_error": "In our tests on 61 crystals, our DFT code and VASP agreed within 0.05 eV on a centre and 1 point on a share nine times in ten, but another choice of orbitals often changes a share by 10 to 60% of itself, and typically moves a centre by 0.1 eV, or by 0.3 for an early metal's d and 0.7 for a metal's p."}, "notes": ["Our DFT code projects the states on free atoms' orbitals, made orthogonal by Löwdin's method, and our own script averages over energy, so counts and shares are approximate.", "A shell's centre is the mean energy of the middle 80% of its filled states, over all its element's atoms, and its marks are the means around their 10% and 90% points. Its count includes its share of the bonds, so a formally empty shell has one too.", "Energies are from the Fermi level, and states are counted down to −12 eV, or −17 for In 5s and In 5p. A shell may have gaps between its marks, so its centre is a mean and needn't be a level. Weight in a distant band can pull a mark far out, and the centre too.", "Densities of states are of both spins, and are converged to about 5%, except beside narrow peaks and in dips. Those at the Fermi level are averaged over about 0.1 eV, so beside a steep edge they take in its tail.", "These states are calculated without spin–orbit coupling, which would split In 5p."], "caution": "Some of these results are doubtful; see the notes after them.", "structure": {"cell": {"a": 5.853, "c": 4.18}, "sites": [["Mg", "1a", 0, 0, 0], ["Ag", "2f", 0, 0.5, 0], ["Ag", "4k", 0.2465, 0.2465, 0.5], ["In", "1c", 0.5, 0.5, 0]], "relaxed_in": "r²SCAN", "starting_structure": "a calculated one from the Alexandria database"}, "values": {"filled_shells": {"Ag 4d": {"electrons_per_atom": 9.9, "centre_eV": -5.11, "lower_mark_eV": -6.2, "upper_mark_eV": -3.9}, "In 5s": {"electrons_per_atom": 1.4, "centre_eV": -6.0, "lower_mark_eV": -8.4, "upper_mark_eV": -1.5}, "In 5p": {"electrons_per_atom": 2.8, "centre_eV": -3.22, "lower_mark_eV": -6.4, "upper_mark_eV": -0.5}}, "states_at_the_fermi_level_per_eV_per_atom": 0.26, "mean_states_per_eV_per_atom_in_ranges_from_the_fermi_level": {"−1.5 to 0 eV": 0.29, "−0.3 to 0 eV": 0.27, "0 to 0.3 eV": 0.24, "0 to 1.5 eV": 0.27}, "shares_at_the_fermi_level_percent": {"In 5p": 25, "Ag 4d": 11, "In 5s": 4, "the rest": 59}, "states_at_the_fermi_level_per_eV_per_atom_of_its_element": {"Ag 4d": 0.039, "In 5s": 0.088, "In 5p": 0.52}}, "ground_state": {"method": "r²SCAN", "program": "our DFT code", "energy_above_hull_meV_per_atom": 4, "magnetic_order": "none"}, "notes_on_the_results": {"notes": ["Within 1.5 eV of the Fermi level the density of states, per eV and atom and averaged over about 0.1 eV, is highest (0.32) at −0.65 eV. Within 1.5 eV of the Fermi level it is lowest (0.23) at the upper end of that range.", "The rest of the states lies in shells that aren't named, such as most elements' outer s, or in no orbital, as between the atoms. At the Fermi level it is so large that the named shells are a poor description. Most metals' empty p shells aren't projected on, so their neighbours' counts and shares take in part of that weight."]}, "run_times": {"this_property": ["Our DFT code, r²SCAN single point with density of states (8 atoms, 324 k-points, 1,936-point k-mesh for the density of states): 39 s on 4 vCPUs (AMD EPYC)."]}}